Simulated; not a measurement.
{"formula": "Y4GePTe2", "space_group": "P2/m", "property": "relaxed structure and formation energy", "method": {"name": "r²SCAN+rVV10", "program": "dft"}, "notes": ["A learned potential took the relaxation's first steps, and DFT finished it. No distortion of lower symmetry was looked for, except any that an order of spins or orbitals brings, so the crystal may be unstable against one.", "The values with spin–orbit coupling rest on a further run, with no atom moved. All the others leave it out.", "The hull is built from a list of measured and predicted phases of these elements, in the same method. Most of those were relaxed by a learned potential and then loosely by DFT, which in a few left the potential's cell as it was.", "In our tests the cohesive energies of 22 transition metals missed by 0.4 eV per atom on average, and a compound carries its elements' errors in proportion.", "The states at the Fermi level are averaged over about 0.1 eV.", "A label such as Y1 counts that element's sites, in the structure's order.", "Our list of phases has no other structure of this formula, so none was compared."], "structure": {"cell": {"a": 7.228, "b": 4.176, "c": 7.434, "beta": 109.02}, "sites": [["Y", "2m", 0.2621, 0, 0.785], ["Y", "2n", 0.2407, 0.5, 0.2178], ["Ge", "1a", 0, 0, 0], ["P", "1e", 0.5, 0.5, 0], ["Te", "1f", 0, 0.5, 0.5], ["Te", "1g", 0.5, 0, 0.5]], "relaxed_in": "r²SCAN+rVV10", "before_relaxation": {"source": "a calculated one from the Alexandria database", "space_group": "P2/m", "cell": {"a": 7.26, "b": 4.193, "c": 7.465, "beta": 108.88}, "sites": [["Y", "2m", 0.2637, 0, 0.7856], ["Y", "2n", 0.241, 0.5, 0.218], ["Ge", "1a", 0, 0, 0], ["P", "1e", 0.5, 0.5, 0], ["Te", "1f", 0, 0.5, 0.5], ["Te", "1g", 0.5, 0, 0.5]]}}, "values": {"formation_energy_eV_per_atom": -1.635, "energy_above_hull_meV_per_atom": 3, "cohesive_energy_eV_per_atom": 5.38, "band_gap_eV": 0.0, "states_at_fermi_level_per_eV_per_atom": 0.27, "unenhanced_sommerfeld_coefficient_mJ_per_K2_per_mol_of_atoms": 0.64, "density_g_per_cm3": 5.59, "volume_Å3_per_atom": 26.52, "magnetic_order": "none", "formation_energy_with_spin_orbit_eV_per_atom": -1.631, "band_gap_with_spin_orbit_eV": 0.0, "states_at_fermi_level_with_spin_orbit_per_eV_per_atom": 0.27, "dimensions_of_bonding": 3, "is_polar": false, "nearest_neighbours_Å": {"Y–P": 2.84, "Y–Ge": 2.85, "Y–Te": 3.12}, "neighbours": {"Y1": "2 P at 2.84 Å, 1 Ge at 2.85 Å and 3 Te at 3.13 Å", "Y2": "1 P at 2.85 Å, 2 Ge at 2.86 Å and 3 Te (2 at 3.12 and 1 at 3.13 Å) [YPTe₃, all to one side, with angles of 84, 91 and 173°]", "Ge": "6 Y (2 at 2.85 and 4 at 2.86 Å) [octahedron, angles 86 to 94°]", "P": "6 Y (4 at 2.84 and 2 at 2.85 Å)", "Te1": "6 Y at 3.13 Å", "Te2": "6 Y (4 at 3.12 and 2 at 3.13 Å)"}, "shortest_distances_of_other_pairs_Å": {"Y–Y": 3.86}, "lowest_mixture_of_other_formulas": [{"formula": "Y8Ge3PTe4", "space_group": "R-3m", "share_of_atoms": 0.667, "formation_energy_eV_per_atom": -1.539, "structure_is_from": "Alexandria"}, {"formula": "Y2PTe", "space_group": "P6_3/mmc", "share_of_atoms": 0.333, "formation_energy_eV_per_atom": -1.838, "structure_is_by_analogy": true}], "energy_above_that_mixture_meV_per_atom": 3}, "notes_on_the_results": {"notes": ["Through its 2 P and 3 Te, Y1 shares edges with 8 Y, and corners with 9 Y (Y–P/Te–Y 84 to 180°). Through its 1 P and 3 Te, Y2 shares edges with 5 Y, and corners with 10 Y (Y–P/Te–Y 84 to 180°). That count leaves out Ge.", "The formation energy is relative to hcp Y (ferromagnetic in r²SCAN+rVV10, unlike the real metal; the moments lower that metal by about 40 meV per Y atom), diamond Ge, black P (measured enthalpies usually start from red P or else from white P, which lies higher) and trigonal Te.", "The relaxed crystal is itself among the listed phases, one from Alexandria.", "No lower state came from starting with parallel spins."], "on_the_method": {"known_error": "On compounds with a large volume per atom in our tests, it missed measured formation enthalpies by 0.06 eV per atom and volumes by 1.7% on average. Its competing phases and elements may have used any of our builds. Put on one zero, their energies agreed within 0.13 meV per atom in nine of ten, but about one magnetic run in fifty ended in another state."}}, "run_times": {"relaxation_and_ground_state": ["The learned potential PET-MAD, first guess at the structure, which DFT may not use (8 atoms): 15 s on 4 vCPUs (AMD EPYC).", "r²SCAN+rVV10 single point, 2 runs (8 atoms): 12 s (144 k-points, light settings) and 14 s (48 k-points, spin-polarised) on 4 vCPUs (AMD EPYC).", "r²SCAN+rVV10 single point, 3 runs (8 atoms): from 7 s (144 k-points, spin-polarised, light settings) to 10 s (420 k-points) on 16 vCPUs (AMD EPYC), summing to 25 s.", "r²SCAN+rVV10 relaxation (8 atoms, 168 k-points, 5 steps): 11 s on 16 vCPUs (AMD EPYC).", "r²SCAN+rVV10 single point with band energies (8 atoms, 240 k-points, bands at 299 k-points): 12 s on 16 vCPUs (AMD EPYC).", "r²SCAN+rVV10 single point with density of states (8 atoms, 96 k-points, 768-point k-mesh for the density of states): 9 s on 16 vCPUs (AMD EPYC).", "r²SCAN+rVV10+SOC single point with density of states (8 atoms, 96 k-points, 768-point k-mesh for the density of states): 28 s on 16 vCPUs (AMD EPYC).", "Together these used 25 vCPU-minutes."]}}